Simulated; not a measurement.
{"step": "Al(CH3)3* + MoO2Cl2* → Al(CH3)3Cl* + MoO2Cl*", "face": "Mo(110)", "about": "Part of a network of reactions for the thermal atomic layer deposition of Mo on itself. The slab was cut from the crystal at rev-vdW-DF2's lattice (a = 3.149 Å), and is 6.7 Å thick, with its lowest 50% of atoms held. In rev-vdW-DF2's tests of this slab with Cl, CO and an adatom, a finer k-mesh than the energies' moved an energy of adsorption by up to 0.03 eV (1.5%), a wider cell (where the site was the same) by 0.02 eV (0.8%), and more held layers by 0.02 eV (0.9%), where the percentages are of those energies' mean size. ", "method": "Plane-wave PAW DFT in our DFT code. rev-vdW-DF2 made the structures and vibrations, from starts that learned potentials proposed, and r²SCAN+rVV10, optB88-vdW and RPBE are single points on those structures. optB88-vdW is close kin to rev-vdW-DF2, so their agreement shows little, and RPBE has no dispersion, so it binds large fragments too weakly. A star marks what is adsorbed. Each fragment is alone in its cell on a clean face, where a film that grows is crowded and rough. Energies are electronic, with no zero-point energy unless they say so. The slab is Mo64, with its lowest 32 atoms held, in a cell of 1.12 nm² by 25 Å, with a dipole correction. Its k-mesh is 2×2 shifted for structures and 3×3 for energies, which are extrapolated from a Gaussian smearing of 0.2 eV. Each energy had a search for lower electronic states. rev-vdW-DF2's also tested for a magnet, and the other methods have spin only where it found one. Wavenumbers are with the slab held still, so by the reduced mass the stretch of a bond to one of its atoms is too low, by up to about half where that atom is much the lighter. Reactants and products are each at their lowest found, and apart, from runs that aren't among those timed here. For a metal complex that any cycle doses, a whole silane, H2, O2, O3 and N2O, that is only among the forms in which it lands from the gas. Atoms count as bonded within 1.22 times the sum of their covalent radii plus 0.1 Å, and hollows of different stacking aren't told apart.", "search": "The learned potential PET-MAD began 36 scans and 80 guesses with the bonds half made, and refined the lowest. Another learned potential climbed from 32 copies of the lowest tops. DFT tried 2 of the lowest paths, and a lower one may exist. Moves between sites and conformers are taken to be faster than the step. One calculator jumped between all these structures, which is the likely cause of any warning on its trajectory's energy.", "known_errors": ["Against 15 barriers of small molecules on Ru, Rh, Ir and NiAl, derived from measurements (three are those of functionals that match molecular beams, one of them RPBE), the mean absolute error was 0.41 eV (46% of the mean size) in rev-vdW-DF2, 0.50 (55%) in r²SCAN+rVV10, 0.35 (39%) in optB88-vdW and 0.16 (18%) in RPBE. On average rev-vdW-DF2 put the 7 from the gas 0.56 eV (77%) too low, the 5 splittings on the surface 0.29 eV (31%) too low and the 3 recombinations 0.28 eV (22%) too high. In rev-vdW-DF2, 29 differences between them of over 0.2 eV (0.87 on average) were 58% off, and 86% had the right sign. So rev-vdW-DF2 missed our pass mark (0.2 eV and 25%, with differences under 50% off and 85% right in sign). RPBE met it. Trends between faces are barely tested. No measured case had a halogen, a precursor or a large ligand, or was on Mo or a silicide.", "In all 26 whole reactions that were checked against tabulated enthalpies (of metal halides, carbonyls and RuO₄), all four methods put the way from the gaseous precursor to the film too far uphill, by a mean 1.6 to 1.9 eV a molecule (47% to 57% of the mean size). Their spread doesn't show this error, and how it's shared among the steps is unknown.", "A random 162 steps were searched again on PET-MAD alone, about three times as hard and from another seed. In rev-vdW-DF2 its top was over 0.1 eV lower (about 14% of a typical barrier) in 24, and that much higher in 11. Only 10 of the lower ones were converged saddles that lead to the products, and those were at most 0.5 eV lower.", "As a test of the program alone, VASP made r²SCAN+rVV10 single points on the same structures for 1099 steps of smaller fragments without spin. Its barriers differed from our DFT code's by a mean 0.004 eV (0.6% of their mean size), and by at most 0.03."], "outcome": "On the lowest proposed path DFT couldn't converge this step's saddle, so the barrier is only an estimate, which may be too high or too low. The top is no stationary point: DFT relaxed it with its reacting coordinates held where PET-MAD's path was highest, and with springs on any other bond within the adsorbate that was about to part. ", "reaction_energy_eV": {"rev-vdW-DF2": 0.82, "r²SCAN+rVV10": 0.95, "optB88-vdW": 0.63, "RPBE": 0.22, "range": "0.73 eV, 111% of their mean size (0.32 eV without RPBE)", "signs": "agree"}, "in_rev-vdW-DF2": {"apart": {"Al(CH3)3*": "Al to 3 Mo; C to 1 Mo (×3)", "MoO2Cl2*": "Mo to 4 Mo; Cl to 3 Mo; Cl to 2 Mo; O to 3 Mo; O to 2 Mo", "Al(CH3)3Cl*": "C to 1 Mo; Cl to 3 Mo", "MoO2Cl*": "Mo to 4 Mo; Cl to 1 Mo; O to 3 Mo (×2)"}, "at_the_top": {"bonds_to_the_slab_Å": {"Al1–Mo(s)": [2.63, 2.69, 2.79], "C2–Mo(s)": [2.33, 2.56], "H5–Mo(s)": [2.03], "C10–Mo(s)": [2.43, 2.46], "H11–Mo(s)": [2.09], "Mo14–Mo(s)": [2.36, 2.53, 3.09, 3.1], "Cl15–Mo(s)": [2.57], "Cl16–Mo(s)": [2.48, 2.59, 2.64], "O17–Mo(s)": [2.11, 2.12], "O18–Mo(s)": [2.08, 2.14, 2.16]}, "own_bonds_Å": {"Al1–C2": 2.42, "C2–H5": 1.16, "Al1–C6": 1.97, "Al1–C10": 2.32, "Mo14–Cl15": 2.45, "Mo14–O17": 1.96, "Mo14–O18": 2.42}, "bader_charge_e": -2.85, "bader_charges_e": {"Al1": 1.56, "C2": -0.54, "C6": -0.71, "C10": -0.61, "Mo14": 0.87, "Cl15": -0.62, "Cl16": -0.6, "O17": -1.06, "O18": -1.1}, "work_function_eV": {"clean": 4.84, "with_it": 4.23}, "d_band_centre_of_the_bonded_atoms_when_clean_eV": -0.21, "largest_move_of_a_slab_atom_Å": 0.23, "structure_Å": "Al1 0.00 0.00 2.17; C2 2.27 0.83 2.11; H3 2.26 -0.04 2.80; H4 2.03 1.72 2.71; H5 3.43 0.94 2.06; C6 -0.35 0.52 4.04; H7 0.42 0.20 4.75; H8 -0.39 1.62 4.07; H9 -1.32 0.14 4.39; C10 0.85 -2.16 2.09; H11 1.98 -2.27 2.04; H12 0.77 -1.68 3.10; H13 0.49 -3.18 2.34; Mo14 -5.48 -3.22 1.90; Cl15 -7.26 -4.71 2.67; Cl16 -2.20 -2.56 2.09; O17 -4.86 -1.38 1.67; O18 -4.05 -5.09 1.35; Mo(s) -1.55 0.85 0.02; Mo(s) -0.62 -1.72 0.21; Mo(s) 1.21 0.93 0.04; Mo(s) 3.82 0.94 0.08; Mo(s) 2.08 -1.77 0.01; Mo(s) -3.45 -1.71 0.12; Mo(s) -7.83 -4.32 0.20; Mo(s) -5.21 -4.30 -0.18; Mo(s) -6.18 -1.65 0.04; Mo(s) -2.40 -4.35 0.17; Mo(s) -4.22 -6.79 0.06"}}, "doubts": ["Some of these results are doubtful; see the notes after them."], "notes_on_the_results": {"doubts": ["Al(CH3)3Cl* has a pose 1.23 eV lower in rev-vdW-DF2 that counts as broken, though its Al–C distance is only 2.76 Å, so its energy depends on where a bond is taken to end."]}, "run_times": ["a search for a fragment's poses with the learned potential PET-MAD (77 atoms): 574 s on 16 vCPUs (AMD EPYC).", "a search for a step's saddles with the learned potential PET-MAD (82 atoms): 2,182 s on 16 vCPUs (AMD EPYC).", "rev-vdW-DF2 search for a saddle and its ends in our DFT code, with the learned potential PET-MAD choosing the steps (82 atoms): 3,813 s on 16 vCPUs (Intel Xeon).", "rev-vdW-DF2 relaxation of a slab in our DFT code (64 atoms): 29 s on 16 vCPUs (AMD EPYC).", "rev-vdW-DF2 single point on a slab in our DFT code, with a search for lower electronic states, 3 runs (64 to 82 atoms): 20 to 711 s each on 16 vCPUs (AMD EPYC, Intel Xeon).", "r²SCAN+rVV10 single point on a slab in our DFT code, with a search for lower electronic states, 2 runs (64 to 82 atoms): 166 to 184 s each on 16 vCPUs (AMD EPYC).", "optB88-vdW single point on a slab in our DFT code, with a search for lower electronic states, 2 runs (64 to 82 atoms): 41 to 90 s each on 16 vCPUs (AMD EPYC).", "RPBE single point on a slab in our DFT code, with a search for lower electronic states, 2 runs (64 to 82 atoms): 45 to 182 s each on 16 vCPUs (AMD EPYC, Intel Xeon).", "searches for saddles and their ends with a learned potential, and not DFT (82 atoms): 19 s on one shared H100.", "rev-vdW-DF2 force constants of an adsorbate by finite differences in our DFT code, 3 runs (82 atoms): 645 to 1,319 s each on 16 vCPUs (AMD EPYC, Intel Xeon)."]}